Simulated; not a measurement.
{"property": "cleavage", "host": "Ni2Si", "host_structure": "Co2Si-type", "plane": "(0 0 1)", "series": ["The cleavage of Co2Si-type Ni2Si", "The cleavage of Co2Si-type crystals on (0 0 1)"], "definition": "The work of separation is the energy to part the crystal at a cut, per unit area, and so is the sum of the two new faces' energies. The rigid one moves the two sides apart with no atom relaxed, and the traction is its slope with the opening. The cut is the one with the lowest relaxed work that was found in the plane's own cell, and the lowest work also counts any wider cell that was searched. Griffith's toughness is the stress intensity at which a sharp mode-I crack on this plane releases the lowest work, by anisotropic elasticity in plane strain. It is given as a range over the directions of the crack's front. It leaves out lattice trapping and plastic flow, so a ductile metal's real toughness is far higher. The z axis is the plane's normal, so a slab's upper face is (0 0 1).", "method": "r²SCAN in VASP 6.6.1 (a patched build), on 36 atoms that are 21.0 Å thick, in a cell of 3.70 × 4.93 Å, with about 12.5 Å of vacuum once they're apart. The learned potential PET-MAD ranked 20 cuts of the plane's own cell, and searched the lowest for other forms, in 156 relaxations from shakes and bursts of heat. No wider cell was searched. r²SCAN then relaxed the starts that are listed, and every value and structure here is DFT's. No atom was added or removed, and a reconstruction of a longer period would be missed. Proposed forms in which a layer peels off were left out, since in a metastable crystal they begin another phase. So were clean faces on which the search's heat or hard shakes had put an atom on another element's site, or sunk one metal below another, which takes diffusion. The slab's middle, with 10 of its atoms, was held as in the crystal. The rest was relaxed on 32 k-points, and the energy is on 80 k-points, with Methfessel–Paxton smearing of 0.2 eV and, where its faces differ, a dipole correction. A relaxation had that only if the slab has a gap and its two vacuum levels differ by over 1 eV. The closed cell has the same points in the plane, and its cut was opened by lengthening its third vector, with fewer points along that as it opens, which can move the curve's tail by up to 3% of the work. All values are from plane waves to 600 eV and the PAW datasets Ni_sv_GW and Si. Stresses were corrected for the basis's Pulay stress. Moments, parallel on each face, were tried on any d elements among the atoms that lose bonds. A magnetic state is given if it's over 4 meV lower, so where moments are just setting in, a traction can be too high by a few per cent of the peak. PBEsol, RPBE and r²SCAN+rVV10 repeated the key energies, and the traction at r²SCAN's peak, as single points on its structures, strained to their own lattices, but for r²SCAN+rVV10, which is on r²SCAN's. The other functionals had the starting moments of r²SCAN's magnetic states, and tried no others. Bader's charges are from critic2. Neighbours are listed out to 2.79 Å, or to 1.22 times the nearest one's distance if that is more, and gaps are those on the k-mesh. There is no spin–orbit coupling, zero-point motion or temperature.", "known_errors": "The main method missed its check against published measurements, most of them taken from abstracts or at second hand: Griffith's toughness was off by 64% (1.3 MPa√m) at the median of 12 measured planes of metallic crystals, and too low in 9, as plastic flow adds to the real one, and the order was right in 60% of the pairs whose measurements differ by over 30%. The plane of lowest toughness was one that is seen to cleave most readily in 36 of 47 crystals. In a sample of planes, a finer k-mesh or a thicker slab moved the work by under 1%, but by 3% where a face reconstructs deeply. Single points in a second code, our DFT code, on the same structures gave most works within 2%, and all within about 4%. With dispersion a slab still attracts its images: twice the vacuum raised such functionals' works by up to 0.013 J/m², which is 3% of a layered crystal's. A harder search of the wider cells was then added wherever a wider form competes, except in metallic elements, but such a plane may have a still lower one. The traction is that of the cut of the lowest rigid work, and on the learned potential another cut's peak is over 10% lower in 4% of planes.", "rigid_work_of_separation_J_per_m2": {"r2SCAN": 4.72, "PBEsol": 4.98, "RPBE": 3.75, "r2SCAN+rVV10": 5.39}, "relaxed_work_of_separation_J_per_m2": {"r2SCAN": 4.45, "PBEsol": 4.72, "RPBE": 3.53, "r2SCAN+rVV10": 5.12}, "agreement_on_the_lowest_work": "The methods span 1.59 J/m², or 36% of their mean size.", "peak_traction_GPa": {"r2SCAN": 31.1, "PBEsol": 32.5, "RPBE": 26.3, "r2SCAN+rVV10": 32.8}, "agreement_on_the_traction": "The methods span 6.5 GPa, or 21% of their mean size.", "opening_at_the_peak_r2SCAN_ang": 0.5, "Griffith_toughness_r2SCAN_MPa_sqrt_m": [1.01, 1.06], "stiffness_along_the_normal_r2SCAN_GPa": 372, "cut": {"bonds_broken_in_the_cell": "2 Ni–Si of 2.29 Å, 2 Ni–Ni of 2.55 Å, 4 Ni–Si of 2.55 Å, 2 Ni–Ni of 2.56 Å, 4 Ni–Ni of 2.69 Å", "outermost_atoms": "1 Ni on both faces", "gap_between_its_atomic_planes_ang": 0.63, "bonds_broken_per_nm2": 76.8, "rigid_work_per_broken_bond_r2SCAN_eV": 0.38}, "perfect_crystal_r2SCAN": {"space_group": "Pnma (62)", "conventional_cell_to_which_the_indices_refer": {"a_ang": 4.934, "b_ang": 3.696, "c_ang": 7.003}, "atoms": [{"element": "Ni", "neighbours_ang": "2 Si at 2.319, 1 Si at 2.388, 4 Ni at 2.543, 2 Si at 2.548, 1 Ni at 2.561, 1 Ni at 2.613, 2 Ni at 2.688", "bader_charge_e": -0.2}, {"element": "Si", "neighbours_ang": "3 Ni at 2.291, 1 Ni at 2.303, 2 Ni at 2.319, 1 Ni at 2.388, 2 Ni at 2.548, 1 Ni at 2.691", "bader_charge_e": 0.59}, {"element": "Ni", "neighbours_ang": "3 Si at 2.291, 1 Si at 2.303, 2 Ni at 2.541, 1 Ni at 2.561, 1 Ni at 2.613, 2 Ni at 2.634, 2 Ni at 2.688, 1 Si at 2.691", "bader_charge_e": -0.39}]}, "rigid_opening_r2SCAN": {"columns": ["opening_ang", "energy_J_per_m2", "traction_GPa"], "rows": ["0 | 0.0 | 0.23", "0.15 | 0.155 | 18.6", "0.3 | 0.511 | 27.8", "0.45 | 0.954 | 30.9", "0.5 | 1.11 | 31.1", "0.6 | 1.421 | 30.6", "0.8 | 2.019 | 28.7", "1.05 | 2.684 | 24.7", "1.4 | 3.389 | 16.4", "1.9 | 4.011 | 9.25", "2.6 | 4.423 | 4.11", "3.6 | 4.638 | 1.21", "apart | 4.724 | –"]}, "starts_on_the_coarser_mesh_r2SCAN": [{"start": "the rigid cut", "work_J_per_m2": 4.45, "ended": "as the one given"}, {"start": "the rigid cut", "cut": {"bonds_broken_in_the_cell": "4 Ni–Si of 2.29 Å, 2 Ni–Si of 2.39 Å, 2 Ni–Ni of 2.56 Å, 2 Ni–Ni of 2.61 Å, 2 Ni–Ni of 2.63 Å", "outermost_atoms": "1 Ni on both faces", "gap_between_its_atomic_planes_ang": 0.84}, "work_J_per_m2": 4.45}, {"start": "the rigid cut", "cut": {"bonds_broken_in_the_cell": "2 Ni–Si of 2.29 Å, 2 Ni–Si of 2.32 Å, 1 Ni–Si of 2.39 Å, 2 Ni–Ni of 2.54 Å, 2 Ni–Si of 2.55 Å, 1 Ni–Ni of 2.56 Å, 1 Ni–Ni of 2.61 Å, 2 Ni–Ni of 2.69 Å", "outermost_atoms": "1 Si on the upper face and 1 Ni on the lower", "gap_between_its_atomic_planes_ang": 0.63}, "work_J_per_m2": 4.69}, {"start": "a shake of the best", "work_J_per_m2": 4.45}], "relaxed_slab_r2SCAN": {"work_function_eV": 4.71, "outermost_atoms_of_either_face": [{"element": "Ni", "depth_ang": 0.0, "moved_outwards_ang": -0.16, "moved_sideways_ang": 0.03, "neighbours_ang": "1 Si at 2.223, 2 Si at 2.246, 2 Ni at 2.495, 1 Ni at 2.523", "bader_charge_e": -0.38}, {"element": "Si", "depth_ang": 0.44, "moved_outwards_ang": 0.04, "moved_sideways_ang": 0.08, "neighbours_ang": "2 Ni at 2.246, 2 Ni at 2.321, 1 Ni at 2.334, 1 Ni at 2.416, 1 Ni at 2.672", "bader_charge_e": 0.47}, {"element": "Ni", "depth_ang": 0.86, "moved_outwards_ang": 0.0, "moved_sideways_ang": 0.05, "neighbours_ang": "2 Si at 2.304, 1 Si at 2.334, 2 Ni at 2.495, 1 Ni at 2.537, 2 Ni at 2.560, 1 Si at 2.672, 1 Ni at 2.692", "bader_charge_e": -0.23}, {"element": "Ni", "depth_ang": 1.65, "moved_outwards_ang": 0.05, "moved_sideways_ang": 0.04, "neighbours_ang": "1 Si at 2.269, 3 Si at 2.319, 1 Ni at 2.523, 2 Ni at 2.560, 2 Ni at 2.579, 2 Ni at 2.704, 1 Si at 2.739", "bader_charge_e": -0.33}, {"element": "Si", "depth_ang": 2.08, "moved_outwards_ang": 0.01, "moved_sideways_ang": 0.0, "neighbours_ang": "1 Ni at 2.223, 1 Ni at 2.269, 1 Ni at 2.288, 2 Ni at 2.304, 2 Ni at 2.345, 2 Ni at 2.538, 1 Ni at 2.739", "bader_charge_e": 0.68}], "structure": {"cell_ang": [[3.696, 0.0, 0.0], [0.0, 4.934, 0.0], [0.0, 0.0, 32.9]], "atoms_ang": ["Ni -0.924 2.708 6.410", "Si -2.772 1.509 6.849", "Ni -2.772 4.147 7.270", "Ni -0.924 0.799 8.059", "Si -0.924 3.505 8.486", "Ni -2.772 2.226 9.156", "Ni -2.772 4.705 9.744", "Si -0.924 1.035 10.363", "Ni -0.924 3.306 10.765", "Ni -2.772 1.617 11.611", "Si -2.772 3.894 11.988", "Ni -0.924 0.204 12.629", "Ni -0.924 2.680 13.255", "Si -2.772 1.431 13.888", "Ni -2.772 4.094 14.272", "Ni -0.924 0.840 15.110", "Si -0.924 3.504 15.494", "Ni -2.772 2.256 16.129", "Ni -2.772 4.723 16.755", "Si -0.924 1.037 17.390", "Ni -0.924 3.307 17.774", "Ni -2.772 1.627 18.611", "Si -2.772 3.898 18.996", "Ni -0.924 0.213 19.629", "Ni -0.924 2.671 20.254", "Si -2.772 1.426 20.896", "Ni -2.772 4.085 21.273", "Ni -0.924 0.839 22.119", "Si -0.924 3.502 22.521", "Ni -2.772 2.237 23.139", "Ni -2.772 4.693 23.728", "Si -0.924 1.037 24.398", "Ni -0.924 3.266 24.824", "Ni -2.772 1.680 25.614", "Si -2.772 3.976 26.035", "Ni -0.924 0.241 26.473"]}}, "run_times": ["r²SCAN relaxation of the crystal, in VASP (12 atoms): 2,844 s on 32 vCPUs (AMD EPYC).", "a search of cuts and their faces on the learned potential PET-MAD (36 atoms): 489 s on 16 vCPUs (AMD EPYC).", "r²SCAN relaxation of a slab, in VASP, 5 runs (36 atoms): 1,380 to 6,399 s each on 32 vCPUs (AMD EPYC).", "r²SCAN trial of moments, in VASP, 2 runs (36 atoms): 2,566 to 3,088 s each on 32 vCPUs (AMD EPYC).", "r²SCAN relaxation of a slab, from a shake, in VASP (36 atoms): 6,747 s on 32 vCPUs (AMD EPYC).", "r²SCAN single point of a slab, in VASP, 5 runs (36 atoms): 1,168 to 5,377 s each on 32 vCPUs (AMD EPYC, Intel Xeon).", "r²SCAN single point of the closed cell, in VASP (36 atoms): 3,188 s on 32 vCPUs (AMD EPYC).", "r²SCAN single point of a partly opened cut, in VASP, 11 runs (36 atoms): 1,077 to 5,608 s each on 32 vCPUs (AMD EPYC, Intel Xeon).", "PBEsol relaxation of the crystal, in VASP (12 atoms): 1,533 s on 32 vCPUs (AMD EPYC).", "PBEsol single point of the closed cell, in VASP (36 atoms): 1,103 s on 32 vCPUs (AMD EPYC).", "PBEsol single point of a slab, in VASP, 2 runs (36 atoms): 1,392 to 2,757 s each on 32 vCPUs (AMD EPYC, Intel Xeon).", "PBEsol single point of a partly opened cut, in VASP (36 atoms): 1,307 s on 32 vCPUs (AMD EPYC).", "RPBE relaxation of the crystal, in VASP (12 atoms): 1,267 s on 32 vCPUs (AMD EPYC).", "RPBE single point of the closed cell, in VASP (36 atoms): 1,204 s on 32 vCPUs (AMD EPYC).", "RPBE single point of a slab, in VASP, 2 runs (36 atoms): 1,634 to 2,166 s each on 32 vCPUs (AMD EPYC).", "RPBE single point of a partly opened cut, in VASP (36 atoms): 1,326 s on 32 vCPUs (AMD EPYC).", "r²SCAN+rVV10 single point of the closed cell, in VASP (36 atoms): 3,105 s on 32 vCPUs (Intel Xeon).", "r²SCAN+rVV10 single point of a slab, in VASP, 2 runs (36 atoms): 2,650 to 3,127 s each on 32 vCPUs (AMD EPYC, Intel Xeon).", "r²SCAN+rVV10 single point of a partly opened cut, in VASP (36 atoms): 2,529 s on 32 vCPUs (AMD EPYC).", "r²SCAN phonons and stiffness of the unstrained crystal, in VASP (24 atoms): 25,681 s on 32 vCPUs (AMD EPYC)."]}